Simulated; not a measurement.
{"formula": "Na2PaS3", "space_group": "C2/m", "property": "refractive index and optical absorption", "method": {"name": "r²SCAN by independent particles, moved to HSE06's gap, without excitons, local fields, phonons or spin–orbit coupling", "program": "dft", "known_error": "We have no test on magnets, and in our tests on 54 other crystals with direct gaps over 1.2 eV, it missed the refractive index measured below the gap by 3% on average."}, "notes": ["Spin–orbit coupling, which is left out, splits a partly filled f shell, and may change the gap and this spectrum markedly.", "The onsets share the error of HSE06's gap. We have no test on such magnets, and in our tests on four magnetic dioxides of actinides HSE06 missed the measured gap by 0.3 eV on average.", "Coordinates of k are in the reciprocal axes of the conventional cell.", "The remaining notes are on the crystal's structure and ground state.", "Few compounds of Pa have been made, so a missing competing phase is likelier than usual.", "A partly filled 5f shell has several states in r²SCAN, and a calculation can end in one that is up to 0.1 eV per atom above the lowest, with another gap and another ranking of the magnetic orders.", "r²SCAN puts the filled 5f levels of protactinium too high and the empty ones too low, so the real gap may be much wider than r²SCAN's.", "With spin–orbit coupling a gap in r²SCAN is usually too narrow, so it needn't be nearer the real one than the gap without.", "r²SCAN can choose the wrong magnetic order, or give one to a crystal that really has none."], "caution": "Some of these results are doubtful; see the notes after them.", "values": {"refractive_index_at_long_wavelengths": 2.13, "electronic_permittivity": 4.56, "refractive_index_at_589_nm": 2.26, "refractive_index_at_589_nm_by_polarisation": {"perpendicular to the ab plane": 2.17, "along b": 2.3, "along a": 2.3}, "birefringence_at_long_wavelengths": 0.105, "birefringence_at_589_nm": 0.13, "abbe_number": null, "onset_of_direct_absorption_at_1_per_μm_eV": 2.23, "onset_above_band_gap_eV": 0.0, "onset_of_direct_absorption_at_10_per_μm_eV": 4.73, "direct_absorption_at_589_nm_per_μm": 0, "efficiency_of_an_ideal_solar_cell_0.5_μm_thick_by_direct_absorption_percent": 13.3}, "structure": {"cell": {"a": 7.061, "b": 12.217, "c": 7.004, "beta": 109.77}, "sites": [["Na", "2a", 0, 0, 0], ["Na", "2d", 0, 0.5, 0.5], ["Na", "4g", 0, 0.3395, 0], ["Pa", "4h", 0, 0.1673, 0.5], ["S", "4i", 0.2252, 0, 0.7335], ["S", "8j", 0.2455, 0.1766, 0.2686]], "relaxed_in": "r²SCAN", "starting_structure": "a calculated one from the Alexandria database"}, "ground_state": {"method": "r²SCAN", "program": "dft", "energy_above_hull_meV_per_atom": 0, "magnetic_order": "antiferromagnetic"}, "notes_on_the_results": {"notes": ["Every transition is moved up by 1.39 eV, which makes the least direct gap 2.23 eV, as in HSE06. That is also its band gap.", "The transition across r²SCAN's least direct gap, at the zone-boundary point k = (0, 1, 0), is weak: its Kane energy 2|p|²/m is 0.01 eV, as a mean over polarisations. The first transition at that point whose mean Kane energy is 1 eV or more lies 2.87 eV higher.", "The polarisations' onsets lie close together: their spread, from where one reaches 1 per μm to where all do, is 0.01 eV.", "Up to 9 eV, the mean ε₂, smoothed by 0.1 eV, has 5 peaks, of which the lowest in energy and the most prominent are 0.57 at 3.0 eV, 5.9 at 5.4 eV, 6.0 at 6.6 eV and 5.3 at 7.8 eV.", "The mean index rises by 0.1138 from 656 to 486 nm, for an Abbe number of 11.1, which doesn't count, since the crystal absorbs at or near those wavelengths.", "Sunlight (AM1.5G) offers 10.1 mA/cm² above the band gap of 2.23 eV, of which a film 500 nm thick on a mirror, with no reflection at its front, absorbs 7.5. With only the radiative loss of a perfect absorber with that gap, a film's efficiency would be 13.3%. That is as uncertain as the absorption near the edge.", "The shift exceeds the gap that it corrects, so the strength of the absorption near the edge is uncertain. Where that absorption is strong, the index is uncertain too, even at long wavelengths. In a magnet one shift for all transitions is crude, and those within an ion's own shell, which colour many such crystals, are missing. With Pa, spin–orbit coupling could lower the edge by anything from almost nothing to about 1.2 eV, and no value from this spectrum is corrected for that. If p, d or f levels of Pa form a band edge, spin–orbit coupling mixes them, which can brighten a weak or forbidden transition, though not one that parity forbids. r²SCAN misplaces the f levels of Pa, so the transitions from or to them are unreliable.", "The remaining notes are on the crystal's structure and ground state.", "The ground state's moments on protactinium are the spins alone, without the orbital moments that spin–orbit coupling brings. The real moments on protactinium, and their order, may be quite different, or they may vanish."]}, "run_times": {"this_property": ["HSE06 single point with band energies, 2 runs (12 atoms, 3×3×3 k-mesh, bands at 7 k-points, spin-polarised): 4.2 to 13 min each on 16 vCPUs (Intel Xeon).", "PBEsol+U single point, 2 runs (12 atoms, 8 k-points, spin-polarised): 8 to 51 s each on 4 vCPUs (AMD EPYC).", "PBEsol+U search for the lowest filling of the orbitals (12 atoms, 8 k-points, spin-polarised, light settings): 2.5 min on 4 vCPUs (Intel Xeon).", "r²SCAN single point with independent-particle optics, 2 runs (12 atoms, 135 k-points, spin-polarised): 82 s (1 k-point for the optics, 43 empty bands) and 17 min (77 empty bands, k·p interpolation between the k-points) on 16 vCPUs (Intel Xeon).", "Together these used 9.7 vCPU-hours."]}}